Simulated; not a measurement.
{"series": "Loss of X from Hf(NMe2)3X as a radical, in the gas", "what_changes": "the ligand X", "about": "These values are gathered from the members' own records, and the series may have further members that aren't given here. A pair of members is compared in the methods that have both. The methods disagree on it if two put it in opposite orders, each by more than any stated margin, and it's otherwise too close to tell if one is within that margin. Signs are counted likewise. A percentage is null where the mean size is within the margin. Agreement between methods doesn't show that they're right.", "quantities": [{"quantity": "the reaction's enthalpy at 298 K, in kJ/mol", "methods_and_checks": ["Single points, in Gaussian bases, on PBE0-D3(BJ) structures, with shared vibrational and spin–orbit terms. CCSD(T) is in a triple-zeta basis, with MP2's correction to quadruple zeta. A member may never have been made. The check that follows covers only the members that are marked as within it. On 30 measured transition metals' bond enthalpies (nearly all to F, Cl or methyl, and none of them to Zr or Hf), ωB97M-V is off by a mean of 18 kJ/mol (4.8%), and passes the marks that were set beforehand."], "members": [{"member": "HfCp(NMe2)3 (X = Cp)", "ωB97M-V": 430.2, "PBE0-D3(BJ)": 406.7, "r²SCAN-D4": 395.7, "ωB97M(2)": 439.6, "CCSD(T)": 426.4}, {"member": "Hf(allyl)(NMe2)3 (X = allyl, allyl)", "note": "The DFT code warned of allyl in CCSD(T) (reference not lowest), so that method's value is less sure.", "ωB97M-V": 292.5, "PBE0-D3(BJ)": 272.6, "r²SCAN-D4": 260.8, "ωB97M(2)": 295.4, "CCSD(T)": 285.1}, {"member": "HfH(NMe2)3 (X = H)", "ωB97M-V": 354.4, "PBE0-D3(BJ)": 332.0, "r²SCAN-D4": 334.7, "ωB97M(2)": 349.1, "CCSD(T)": 347.3}, {"member": "HfEt(NMe2)3 (X = Et)", "ωB97M-V": 315.4, "PBE0-D3(BJ)": 295.8, "r²SCAN-D4": 281.0, "ωB97M(2)": 314.8, "CCSD(T)": 308.7}, {"member": "Hf(nPr)(NMe2)3 (X = nPr, propyl)", "ωB97M-V": 321.9, "PBE0-D3(BJ)": 301.5, "r²SCAN-D4": 286.4, "ωB97M(2)": 321.1, "CCSD(T)": 315.0}, {"member": "Hf(iPr)(NMe2)3 (X = iPr, isopropyl)", "ωB97M-V": 297.4, "PBE0-D3(BJ)": 276.0, "r²SCAN-D4": 260.7, "ωB97M(2)": 298.9, "CCSD(T)": 294.0}, {"member": "Hf(nBu)(NMe2)3 (X = nBu, butyl)", "ωB97M-V": 323.4, "PBE0-D3(BJ)": 302.9, "r²SCAN-D4": 287.5, "ωB97M(2)": 322.6, "CCSD(T)": 316.5}, {"member": "Hf(iBu)(NMe2)3 (X = iBu, isobutyl)", "ωB97M-V": 326.2, "PBE0-D3(BJ)": 305.3, "r²SCAN-D4": 290.5, "ωB97M(2)": 325.5}, {"member": "Hf(tBu)(NMe2)3 (X = tBu, tert-butyl)", "ωB97M-V": 288.3, "PBE0-D3(BJ)": 263.7, "r²SCAN-D4": 248.2, "ωB97M(2)": 291.3, "CCSD(T)": 286.8}, {"member": "Hf(CH2tBu)(NMe2)3 (X = CH2tBu, neopentyl)", "ωB97M-V": 328.6, "PBE0-D3(BJ)": 306.6, "r²SCAN-D4": 291.0, "ωB97M(2)": 327.0, "CCSD(T)": 320.1}, {"member": "Hf(CH2SiMe3)(NMe2)3 (X = CH2SiMe3, trimethylsilylmethyl)", "ωB97M-V": 354.6, "PBE0-D3(BJ)": 336.1, "r²SCAN-D4": 319.6, "ωB97M(2)": 353.6, "CCSD(T)": 347.2}, {"member": "Hf(CH2Ph)(NMe2)3 (X = CH2Ph, benzyl)", "ωB97M-V": 307.9, "PBE0-D3(BJ)": 288.5, "r²SCAN-D4": 274.1, "ωB97M(2)": 310.2, "CCSD(T)": 302.2}, {"member": "Hf(CF3)(NMe2)3 (X = CF3, trifluoromethyl)", "ωB97M-V": 370.7, "PBE0-D3(BJ)": 337.5, "r²SCAN-D4": 333.6, "ωB97M(2)": 365.8, "CCSD(T)": 360.7}, {"member": "Hf(vinyl)(NMe2)3 (X = vinyl, vinyl)", "ωB97M-V": 379.0, "PBE0-D3(BJ)": 359.5, "r²SCAN-D4": 345.8, "ωB97M(2)": 379.0, "CCSD(T)": 371.7}, {"member": "HfPh(NMe2)3 (X = Ph)", "ωB97M-V": 388.7, "PBE0-D3(BJ)": 367.5, "r²SCAN-D4": 351.0, "ωB97M(2)": 391.2, "CCSD(T)": 383.2}, {"member": "Hf(SiH3)(NMe2)3 (X = SiH3, silyl)", "ωB97M-V": 307.1, "PBE0-D3(BJ)": 293.8, "r²SCAN-D4": 281.4, "ωB97M(2)": 304.6, "CCSD(T)": 301.2}, {"member": "Hf(SiMe3)(NMe2)3 (X = SiMe3, trimethylsilyl)", "ωB97M-V": 293.5, "PBE0-D3(BJ)": 275.3, "r²SCAN-D4": 260.5, "ωB97M(2)": 290.7, "CCSD(T)": 288.5}, {"member": "Hf(SiCl3)(NMe2)3 (X = SiCl3, trichlorosilyl)", "ωB97M-V": 348.3, "PBE0-D3(BJ)": 331.3, "r²SCAN-D4": 315.6, "ωB97M(2)": 348.9, "CCSD(T)": 344.8}, {"member": "Hf(GeH3)(NMe2)3 (X = GeH3, germyl)", "ωB97M-V": 302.2, "PBE0-D3(BJ)": 294.9, "r²SCAN-D4": 286.5, "ωB97M(2)": 307.9, "CCSD(T)": 307.8}, {"member": "HfF(NMe2)3 (X = F)", "ωB97M-V": 685.0, "PBE0-D3(BJ)": 663.0, "r²SCAN-D4": 675.0, "ωB97M(2)": 678.9, "CCSD(T)": 684.7}, {"member": "HfCl(NMe2)3 (X = Cl)", "ωB97M-V": 551.8, "PBE0-D3(BJ)": 538.2, "r²SCAN-D4": 541.9, "ωB97M(2)": 548.3, "CCSD(T)": 543.3}, {"member": "HfBr(NMe2)3 (X = Br)", "ωB97M-V": 477.9, "PBE0-D3(BJ)": 474.3, "r²SCAN-D4": 477.4, "ωB97M(2)": 487.3, "CCSD(T)": 484.8}, {"member": "HfI(NMe2)3 (X = I)", "ωB97M-V": 399.7, "PBE0-D3(BJ)": 399.7, "r²SCAN-D4": 396.9, "ωB97M(2)": 413.3, "CCSD(T)": 410.4}, {"member": "Hf(NCO)(NMe2)3 (X = NCO, isocyanato)", "ωB97M-V": 552.0, "PBE0-D3(BJ)": 540.7, "r²SCAN-D4": 534.4, "ωB97M(2)": 556.6, "CCSD(T)": 551.7}, {"member": "Hf(NH2)(NMe2)3 (X = NH2, amido)", "ωB97M-V": 449.4, "PBE0-D3(BJ)": 428.8, "r²SCAN-D4": 421.6, "ωB97M(2)": 447.3, "CCSD(T)": 442.0}, {"member": "Hf(NHMe)(NMe2)3 (X = NHMe, methylamido)", "ωB97M-V": 415.4, "PBE0-D3(BJ)": 395.1, "r²SCAN-D4": 385.2, "ωB97M(2)": 416.5, "CCSD(T)": 414.0}, {"member": "Hf(NHEt)(NMe2)3 (X = NHEt, ethylamido)", "ωB97M-V": 418.1, "PBE0-D3(BJ)": 397.9, "r²SCAN-D4": 387.8, "ωB97M(2)": 420.0, "CCSD(T)": 418.1}, {"member": "Hf(NHiPr)(NMe2)3 (X = NHiPr, isopropylamido)", "ωB97M-V": 426.7, "PBE0-D3(BJ)": 404.7, "r²SCAN-D4": 395.3, "ωB97M(2)": 427.8, "CCSD(T)": 425.0}, {"member": "Hf(NHtBu)(NMe2)3 (X = NHtBu, tert-butylamido)", "ωB97M-V": 430.2, "PBE0-D3(BJ)": 407.7, "r²SCAN-D4": 397.8, "ωB97M(2)": 431.3, "CCSD(T)": 427.9}, {"member": "Hf(NMe2)4 (X = NMe2, dimethylamido)", "ωB97M-V": 394.5, "PBE0-D3(BJ)": 374.2, "r²SCAN-D4": 362.5, "ωB97M(2)": 398.0, "CCSD(T)": 396.3}, {"member": "Hf(NMe2)3(NEtMe) (X = NEtMe, ethylmethylamido)", "ωB97M-V": 397.0, "PBE0-D3(BJ)": 375.3, "r²SCAN-D4": 364.0, "ωB97M(2)": 400.9, "CCSD(T)": 399.3}, {"member": "Hf(NMe2)3(NEt2) (X = NEt2, diethylamido)", "ωB97M-V": 395.3, "PBE0-D3(BJ)": 373.2, "r²SCAN-D4": 361.4, "ωB97M(2)": 399.5, "CCSD(T)": 398.6}, {"member": "Hf(NMe2)3(NiPr2) (X = NiPr2, diisopropylamido)", "ωB97M-V": 399.7, "PBE0-D3(BJ)": 376.2, "r²SCAN-D4": 361.9, "ωB97M(2)": 402.7}, {"member": "Hf(NMe2)3(NC4H8) (X = NC4H8, pyrrolidino)", "ωB97M-V": 390.3, "PBE0-D3(BJ)": 368.8, "r²SCAN-D4": 356.3, "ωB97M(2)": 395.0, "CCSD(T)": 393.3}, {"member": "Hf(NMe2)3(NSi2H6) (X = NSi2H6, disilylamido)", "ωB97M-V": 497.6, "PBE0-D3(BJ)": 477.7, "r²SCAN-D4": 464.3, "ωB97M(2)": 502.1, "CCSD(T)": 501.1}, {"member": "Hf(NMe2)3(hmds) (X = hmds, bis(trimethylsilyl)amido)", "ωB97M-V": 493.8, "PBE0-D3(BJ)": 470.4, "r²SCAN-D4": 453.3, "ωB97M(2)": 496.0}, {"member": "Hf(NMe2)3(OH) (X = OH, hydroxo)", "ωB97M-V": 558.2, "PBE0-D3(BJ)": 535.3, "r²SCAN-D4": 537.6, "ωB97M(2)": 556.0, "CCSD(T)": 557.6}, {"member": "Hf(NMe2)3(OMe) (X = OMe, methoxo)", "ωB97M-V": 503.1, "PBE0-D3(BJ)": 478.7, "r²SCAN-D4": 476.3, "ωB97M(2)": 506.1, "CCSD(T)": 512.8}, {"member": "Hf(NMe2)3(OEt) (X = OEt, ethoxo)", "ωB97M-V": 505.3, "PBE0-D3(BJ)": 480.7, "r²SCAN-D4": 477.8, "ωB97M(2)": 509.2, "CCSD(T)": 516.6}, {"member": "Hf(NMe2)3(OiPr) (X = OiPr, isopropoxo)", "ωB97M-V": 515.9, "PBE0-D3(BJ)": 491.2, "r²SCAN-D4": 487.5, "ωB97M(2)": 518.7, "CCSD(T)": 525.1}, {"member": "Hf(NMe2)3(OtBu) (X = OtBu, tert-butoxo)", "ωB97M-V": 519.6, "PBE0-D3(BJ)": 494.4, "r²SCAN-D4": 490.4, "ωB97M(2)": 522.7, "CCSD(T)": 529.0}, {"member": "Hf(NMe2)3(OCH2CF3) (X = OCH2CF3, 2,2,2-trifluoroethoxo)", "ωB97M-V": 526.2, "PBE0-D3(BJ)": 499.6, "r²SCAN-D4": 497.8, "ωB97M(2)": 528.7, "CCSD(T)": 535.3}, {"member": "Hf(NMe2)3(OPh) (X = OPh, phenoxo)", "ωB97M-V": 450.1, "PBE0-D3(BJ)": 430.7, "r²SCAN-D4": 424.5, "ωB97M(2)": 452.8, "CCSD(T)": 453.8}, {"member": "Hf(NMe2)3(OSiH3) (X = OSiH3, siloxo)", "ωB97M-V": 590.7, "PBE0-D3(BJ)": 567.3, "r²SCAN-D4": 564.5, "ωB97M(2)": 594.3, "CCSD(T)": 600.0}, {"member": "Hf(NMe2)3(OSiMe3) (X = OSiMe3, trimethylsiloxo)", "ωB97M-V": 590.5, "PBE0-D3(BJ)": 566.6, "r²SCAN-D4": 561.5, "ωB97M(2)": 593.6, "CCSD(T)": 600.0}, {"member": "Hf(NMe2)3(SH) (X = SH, sulfanyl)", "ωB97M-V": 427.4, "PBE0-D3(BJ)": 416.1, "r²SCAN-D4": 412.9, "ωB97M(2)": 427.1, "CCSD(T)": 421.4}, {"member": "Hf(NMe2)3(SMe) (X = SMe, methanethiolato)", "ωB97M-V": 394.9, "PBE0-D3(BJ)": 382.6, "r²SCAN-D4": 377.8, "ωB97M(2)": 396.4, "CCSD(T)": 392.6}, {"member": "Hf(NMe2)3(StBu) (X = StBu, tert-butanethiolato)", "ωB97M-V": 404.1, "PBE0-D3(BJ)": 390.3, "r²SCAN-D4": 384.8, "ωB97M(2)": 404.6, "CCSD(T)": 399.9}, {"member": "Hf(NMe2)3(O2CH) (X = O2CH, formato)", "note": "CCSD(T) is unsure for O2CH, whose T1 diagnostic is 0.050. The DFT code warned of O2CH in CCSD(T) (other roots, reference not lowest), so that method's value is less sure.", "ωB97M-V": 577.6, "PBE0-D3(BJ)": 537.5, "r²SCAN-D4": 522.8, "ωB97M(2)": 575.5, "CCSD(T)": 580.7}, {"member": "Hf(NMe2)3(OAc) (X = OAc, acetato)", "note": "The DFT code warned of OAc in CCSD(T) (other roots, reference not lowest), so that method's value is less sure.", "ωB97M-V": 579.1, "PBE0-D3(BJ)": 537.5, "r²SCAN-D4": 524.7, "ωB97M(2)": 573.5, "CCSD(T)": 577.9}, {"member": "Hf(NMe2)3(acac) (X = acac, acetylacetonato)", "ωB97M-V": 536.9, "PBE0-D3(BJ)": 512.0, "r²SCAN-D4": 513.3, "ωB97M(2)": 537.6, "CCSD(T)": 536.5}, {"member": "Hf(NMe2)3(hfac) (X = hfac, hexafluoroacetylacetonato)", "ωB97M-V": 559.1, "PBE0-D3(BJ)": 536.7, "r²SCAN-D4": 539.6, "ωB97M(2)": 561.2}, {"member": "Hf(NMe2)3(Me-amd) (X = Me-amd, N,N'-dimethylacetamidinato)", "note": "The DFT code warned of Me-amd in CCSD(T) (reference not lowest), so that method's value is less sure.", "ωB97M-V": 476.8, "PBE0-D3(BJ)": 451.2, "r²SCAN-D4": 440.3, "ωB97M(2)": 481.8, "CCSD(T)": 478.0}, {"member": "Hf(NMe2)3(iPr-amd) (X = iPr-amd, N,N'-diisopropylacetamidinato)", "ωB97M-V": 488.9, "PBE0-D3(BJ)": 461.6, "r²SCAN-D4": 446.9, "ωB97M(2)": 491.5}, {"member": "Hf(NMe2)3(dmae) (X = dmae, 2-dimethylaminoethoxo)", "ωB97M-V": 546.4, "PBE0-D3(BJ)": 502.9, "r²SCAN-D4": 486.5, "ωB97M(2)": 549.0, "CCSD(T)": 558.5}, {"member": "Hf(NMe2)3(dmp) (X = dmp, 3-dimethylaminopropyl)", "ωB97M-V": 372.1, "PBE0-D3(BJ)": 345.7, "r²SCAN-D4": 330.4, "ωB97M(2)": 373.4, "CCSD(T)": 367.2}], "agreement": {"margin": 4.0, "all methods": {"on_each_member's_sign": {"agree": 56, "disagree": 0}, "on_each_pair's_order": {"agree": 1444, "disagree": 32, "too_close_to_tell": 64}}, "PBE0-D3(BJ) against ωB97M-V": {"on_each_member's_sign": {"agree": 56, "disagree": 0}, "on_each_pair's_order": {"agree": 1472, "disagree": 7, "too_close_to_tell": 61}, "mean_difference": -21.3, "mean_absolute_difference_as_percent_of_the_mean_size": 4.9, "mean_absolute_difference_in_changes_between_members_as_percent_of_their_mean_size": 6.8}, "r²SCAN-D4 against ωB97M-V": {"on_each_member's_sign": {"agree": 56, "disagree": 0}, "on_each_pair's_order": {"agree": 1463, "disagree": 22, "too_close_to_tell": 55}, "mean_difference": -30.1, "mean_absolute_difference_as_percent_of_the_mean_size": 7.0, "mean_absolute_difference_in_changes_between_members_as_percent_of_their_mean_size": 10.8}, "ωB97M(2) against ωB97M-V": {"on_each_member's_sign": {"agree": 56, "disagree": 0}, "on_each_pair's_order": {"agree": 1491, "disagree": 1, "too_close_to_tell": 48}, "mean_difference": 1.51, "mean_absolute_difference_as_percent_of_the_mean_size": 0.7, "mean_absolute_difference_in_changes_between_members_as_percent_of_their_mean_size": 3.5}, "CCSD(T) against ωB97M-V": {"on_each_member's_sign": {"agree": 51, "disagree": 0}, "on_each_pair's_order": {"agree": 1227, "disagree": 5, "too_close_to_tell": 43}, "mean_difference": -0.378, "mean_absolute_difference_as_percent_of_the_mean_size": 1.2, "mean_absolute_difference_in_changes_between_members_as_percent_of_their_mean_size": 6.4}}}, {"quantity": "the length of the bond that breaks, in Å", "methods_and_checks": ["Relaxed in PBE0-D3(BJ), in the DFT code. On 33 measured gas-phase bond lengths, PBE0-D3(BJ) is off by a mean of 0.009 Å (0.5%), and passes the marks that were set beforehand."], "members": [{"member": "HfH(NMe2)3 (X = H)", "PBE0-D3(BJ)": 1.872}, {"member": "HfEt(NMe2)3 (X = Et)", "PBE0-D3(BJ)": 2.243}, {"member": "Hf(nPr)(NMe2)3 (X = nPr, propyl)", "PBE0-D3(BJ)": 2.248}, {"member": "Hf(iPr)(NMe2)3 (X = iPr, isopropyl)", "PBE0-D3(BJ)": 2.251}, {"member": "Hf(nBu)(NMe2)3 (X = nBu, butyl)", "PBE0-D3(BJ)": 2.247}, {"member": "Hf(iBu)(NMe2)3 (X = iBu, isobutyl)", "PBE0-D3(BJ)": 2.247}, {"member": "Hf(tBu)(NMe2)3 (X = tBu, tert-butyl)", "PBE0-D3(BJ)": 2.266}, {"member": "Hf(CH2tBu)(NMe2)3 (X = CH2tBu, neopentyl)", "PBE0-D3(BJ)": 2.251}, {"member": "Hf(CH2SiMe3)(NMe2)3 (X = CH2SiMe3, trimethylsilylmethyl)", "PBE0-D3(BJ)": 2.238}, {"member": "Hf(CH2Ph)(NMe2)3 (X = CH2Ph, benzyl)", "PBE0-D3(BJ)": 2.268}, {"member": "Hf(CF3)(NMe2)3 (X = CF3, trifluoromethyl)", "PBE0-D3(BJ)": 2.32}, {"member": "Hf(vinyl)(NMe2)3 (X = vinyl, vinyl)", "PBE0-D3(BJ)": 2.234}, {"member": "HfPh(NMe2)3 (X = Ph)", "PBE0-D3(BJ)": 2.244}, {"member": "Hf(SiH3)(NMe2)3 (X = SiH3, silyl)", "PBE0-D3(BJ)": 2.749}, {"member": "Hf(SiMe3)(NMe2)3 (X = SiMe3, trimethylsilyl)", "PBE0-D3(BJ)": 2.746}, {"member": "Hf(SiCl3)(NMe2)3 (X = SiCl3, trichlorosilyl)", "PBE0-D3(BJ)": 2.73}, {"member": "Hf(GeH3)(NMe2)3 (X = GeH3, germyl)", "PBE0-D3(BJ)": 2.76}, {"member": "HfF(NMe2)3 (X = F)", "PBE0-D3(BJ)": 1.934}, {"member": "HfCl(NMe2)3 (X = Cl)", "PBE0-D3(BJ)": 2.39}, {"member": "HfBr(NMe2)3 (X = Br)", "PBE0-D3(BJ)": 2.546}, {"member": "HfI(NMe2)3 (X = I)", "PBE0-D3(BJ)": 2.771}, {"member": "Hf(NCO)(NMe2)3 (X = NCO, isocyanato)", "PBE0-D3(BJ)": 2.074}, {"member": "Hf(NH2)(NMe2)3 (X = NH2, amido)", "PBE0-D3(BJ)": 2.049}, {"member": "Hf(NHMe)(NMe2)3 (X = NHMe, methylamido)", "PBE0-D3(BJ)": 2.036}, {"member": "Hf(NHEt)(NMe2)3 (X = NHEt, ethylamido)", "PBE0-D3(BJ)": 2.044}, {"member": "Hf(NHiPr)(NMe2)3 (X = NHiPr, isopropylamido)", "PBE0-D3(BJ)": 2.041}, {"member": "Hf(NHtBu)(NMe2)3 (X = NHtBu, tert-butylamido)", "PBE0-D3(BJ)": 2.039}, {"member": "Hf(NMe2)4 (X = NMe2, dimethylamido)", "PBE0-D3(BJ)": 2.037}, {"member": "Hf(NMe2)3(NEtMe) (X = NEtMe, ethylmethylamido)", "PBE0-D3(BJ)": 2.034}, {"member": "Hf(NMe2)3(NEt2) (X = NEt2, diethylamido)", "PBE0-D3(BJ)": 2.038}, {"member": "Hf(NMe2)3(NiPr2) (X = NiPr2, diisopropylamido)", "PBE0-D3(BJ)": 2.035}, {"member": "Hf(NMe2)3(NC4H8) (X = NC4H8, pyrrolidino)", "PBE0-D3(BJ)": 2.039}, {"member": "Hf(NMe2)3(NSi2H6) (X = NSi2H6, disilylamido)", "PBE0-D3(BJ)": 2.088}, {"member": "Hf(NMe2)3(hmds) (X = hmds, bis(trimethylsilyl)amido)", "PBE0-D3(BJ)": 2.07}, {"member": "Hf(NMe2)3(OH) (X = OH, hydroxo)", "PBE0-D3(BJ)": 1.945}, {"member": "Hf(NMe2)3(OMe) (X = OMe, methoxo)", "PBE0-D3(BJ)": 1.928}, {"member": "Hf(NMe2)3(OEt) (X = OEt, ethoxo)", "PBE0-D3(BJ)": 1.931}, {"member": "Hf(NMe2)3(OiPr) (X = OiPr, isopropoxo)", "PBE0-D3(BJ)": 1.93}, {"member": "Hf(NMe2)3(OtBu) (X = OtBu, tert-butoxo)", "PBE0-D3(BJ)": 1.927}, {"member": "Hf(NMe2)3(OCH2CF3) (X = OCH2CF3, 2,2,2-trifluoroethoxo)", "PBE0-D3(BJ)": 1.96}, {"member": "Hf(NMe2)3(OPh) (X = OPh, phenoxo)", "PBE0-D3(BJ)": 1.966}, {"member": "Hf(NMe2)3(OSiH3) (X = OSiH3, siloxo)", "PBE0-D3(BJ)": 1.967}, {"member": "Hf(NMe2)3(OSiMe3) (X = OSiMe3, trimethylsiloxo)", "PBE0-D3(BJ)": 1.95}, {"member": "Hf(NMe2)3(SH) (X = SH, sulfanyl)", "PBE0-D3(BJ)": 2.485}, {"member": "Hf(NMe2)3(SMe) (X = SMe, methanethiolato)", "PBE0-D3(BJ)": 2.468}, {"member": "Hf(NMe2)3(StBu) (X = StBu, tert-butanethiolato)", "PBE0-D3(BJ)": 2.453}]}]}